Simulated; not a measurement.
{"formula": "Ni7Pd3", "space_group": "C2/m", "property": "orbital make-up of the electronic states", "method": {"name": "r²SCAN, with Löwdin's projections of the states", "program": "our DFT code", "known_error": "In our tests on 61 crystals, our DFT code and VASP agreed within 0.05 eV on a centre and 1 point on a share nine times in ten, but another choice of orbitals often changes a share by 10 to 60% of itself, and typically moves a centre by 0.1 eV, or by 0.3 for an early metal's d and 0.7 for a metal's p."}, "notes": ["Our DFT code projects the states on free atoms' orbitals, made orthogonal by Löwdin's method, and our own script averages over energy, so counts and shares are approximate.", "A shell's centre is the mean energy of the middle 80% of its filled states, over all its element's atoms, and its marks are the means around their 10% and 90% points. Its count includes its share of the bonds, so a formally empty shell has one too.", "Energies are from the Fermi level, and states are counted down to −12 eV. A shell may have gaps between its marks, so its centre is a mean and needn't be a level. Weight in a distant band can pull a mark far out, and the centre too.", "Densities of states are of both spins, and are converged to about 5%, except beside narrow peaks and in dips. Those at the Fermi level are averaged over about 0.1 eV, so beside a steep edge they take in its tail.", "The rest of the states lies in shells that aren't named, such as most elements' outer s, or in no orbital, as between the atoms. Most metals' empty p shells aren't projected on, so their neighbours' counts and shares take in part of that weight.", "The remaining notes are on the crystal's structure and ground state.", "r²SCAN can give a metal moments that are too large, or that the real one lacks, and can choose the wrong order."], "values": {"filled_shells": {"Ni 3d": {"electrons_per_atom": 8.8, "centre_eV": -2.16, "lower_mark_eV": -4.3, "upper_mark_eV": -0.7}, "Pd 4d": {"electrons_per_atom": 9.3, "centre_eV": -3.63, "lower_mark_eV": -5.4, "upper_mark_eV": -1.2}}, "states_at_the_fermi_level_per_eV_per_atom": 1.15, "mean_states_per_eV_per_atom_in_ranges_from_the_fermi_level": {"−1.5 to 0 eV": 1.7, "−0.3 to 0 eV": 1.03, "0 to 0.3 eV": 1.4, "0 to 1.5 eV": 0.64}, "shares_at_the_fermi_level_percent": {"Ni 3d": 80, "Pd 4d": 12, "the rest": 8}, "states_at_the_fermi_level_per_eV_per_atom_of_its_element": {"Ni 3d": 1.32, "Pd 4d": 0.46}}, "structure": {"cell": {"a": 13.107, "b": 3.643, "c": 5.135, "beta": 101.85}, "sites": [["Ni", "2a", 0, 0, 0], ["Ni", "4i", 0.1998, 0, 0.5975], ["Ni", "4i", 0.3995, 0, 0.6951], ["Ni", "4i", 0.403, 0, 0.1975], ["Pd", "2c", 0, 0, 0.5], ["Pd", "4i", 0.1962, 0, 0.1059]], "relaxed_in": "r²SCAN", "starting_structure": "a calculated one from the Alexandria database"}, "ground_state": {"method": "r²SCAN", "program": "our DFT code", "energy_above_hull_meV_per_atom": 47, "magnetic_order": "ferromagnetic"}, "notes_on_the_results": {"notes": ["Within 1.5 eV of the Fermi level the density of states, per eV and atom and averaged over about 0.1 eV, is highest (2.95) at −1.20 eV. Within 1.5 eV of the Fermi level it is lowest (0.26) at +1.05 eV."]}, "run_times": {"this_property": ["Our DFT code, r²SCAN single point with density of states (10 atoms, 700 k-points, 4,693-point k-mesh for the density of states, spin-polarised): 4.1 min on 16 vCPUs (AMD EPYC)."]}}